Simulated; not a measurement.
{"formula": "Sc2Hf4C3S3", "space_group": "C2/c", "property": "band gap", "method": {"name": "HSE06, without phonons or spin–orbit coupling", "program": "dft", "known_error": "In our tests HSE06 closed several narrow gaps, of up to 0.3 eV, and an optical one of 0.75 eV. A zero can also be false where the real crystal has a lower symmetry."}, "notes": ["The calculation keeps the crystal's symmetry, so it could miss a gap that needs orbitals or charges to order, or atoms to pair."], "structure": {"cell": {"a": 10.183, "b": 5.884, "c": 12.463, "beta": 105.85}, "sites": [["Sc", "8f", 0.0465, 0.0814, 0.8967], ["Hf", "8f", 0.1164, 0.4119, 0.0994], ["Hf", "8f", 0.2191, 0.4192, 0.4006], ["C", "4c", 0.25, 0.25, 0], ["C", "8f", 0.0851, 0.2552, 0.5], ["S", "4e", 0, 0.5819, 0.25], ["S", "8f", 0.1675, 0.0842, 0.2504]], "relaxed_in": "r²SCAN", "starting_structure": "a calculated one from the Open Quantum Materials Database"}, "values": {"band_gap_eV": 0.0}, "ground_state": {"method": "r²SCAN", "program": "dft", "energy_above_hull_meV_per_atom": 42, "band_gap_eV": 0.0, "band_gap_with_spin_orbit_eV": 0.0, "magnetic_order": "none"}, "run_times": {"this_property": ["HSE06 single point with band energies (24 atoms, 50 k-points, bands at 10 k-points): 5.3 min on 16 vCPUs (Intel Xeon)."]}}